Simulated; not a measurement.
{"formula": "Ba5In4Te4S7", "space_group": "Imm2", "property": "relaxed structure and ground state", "method": {"name": "PBE+D3", "program": "dft", "in_general": "The crystal is relaxed with density functional theory in a plane-wave PAW code, using PBE+D3, with spin. That is PBE, a GGA functional, with the D3(BJ) correction for dispersion forces. DFT starts from a learned potential's guess (PET-MAD or PET-OMat) where that lies near the starting structure, and from the starting structure too where the guess goes far. A few collinear magnetic orders are tried wherever a moment survives, and the relaxation keeps the starting symmetry unless such an order lowers it. All this is at 0 K, for perfectly ordered crystals, without zero-point energy, spin–orbit coupling or a Hubbard U.", "caveats": ["Spin–orbit coupling, which is left out, may narrow this gap. In our tests on 257 tellurides, pooled over methods from PBE and r²SCAN to hybrids and G₀W₀, it took 0.2 eV off the gap in the median, and up to 0.6."]}, "values": {"volume_Å3_per_atom": 31.16, "density_g_per_cm3": 5.01, "formation_energy_eV_per_atom": -1.352, "band_gap_eV": 1.26, "least_direct_gap_eV": 1.26, "magnetic_order": "none"}, "structure": {"cell": {"a": 4.377, "b": 38.909, "c": 7.32}, "sites": [["Ba", "2a", 0, 0, 0], ["Ba", "4d", 0, 0.1135, 0.1486], ["Ba", "4d", 0, 0.1845, 0.6479], ["In", "4d", 0, 0.3015, 0.6258], ["In", "4d", 0, 0.4455, 0.0071], ["Te", "4d", 0, 0.0903, 0.652], ["Te", "4d", 0, 0.2417, 0.0489], ["S", "2b", 0, 0.5, 0.1842], ["S", "4d", 0, 0.3419, 0.8814], ["S", "4d", 0, 0.348, 0.3936], ["S", "4d", 0, 0.4475, 0.669]], "relaxed_in": "PBE+D3", "starting_structure": "a measured one from the Crystallography Open Database", "before_relaxation": {"space_group": "Imm2", "cell": {"a": 4.376, "b": 39.11, "c": 7.345}, "sites": [["Ba", "2a", 0, 0, 0], ["Ba", "4d", 0, 0.1141, 0.1521], ["Ba", "4d", 0, 0.1851, 0.652], ["In", "4d", 0, 0.3017, 0.6329], ["In", "4d", 0, 0.4457, 0.0138], ["Te", "4d", 0, 0.0891, 0.6554], ["Te", "4d", 0, 0.2405, 0.0737], ["S", "2b", 0, 0.5, 0.1836], ["S", "4d", 0, 0.3414, 0.8857], ["S", "4d", 0, 0.3464, 0.3995], ["S", "4d", 0, 0.4477, 0.6741]]}}, "measured": ["Measured at an unlisted temperature: a = 4.376 Å, b = 39.110 Å and c = 7.345 Å (Tan et al., Dalton Transactions, 2015; COD 7034476). The relaxed volume is 0.8% smaller. In the measured cell, the relaxed fractional coordinates put every atom within 0.15 Å of its measured place."], "notes_on_the_results": {"notes": ["Relaxed Ba₅In₄Te₄S₇: space group Imm2, 20 atoms in the primitive cell, 31.16 Å³ per atom, 5.01 g/cm³", "Neighbours: Ba1 has 6 S (2 at 3.18 and 4 at 3.24 Å) [BaS₆ trigonal prism]. Ba2 has 6 S (2 at 3.23, 2 at 3.24 and 2 at 3.27 Å) and 2 Te at 3.75 and 3.79 Å. Ba3 has 4 S (2 at 3.10 and 2 at 3.11 Å) and 4 Te (1 at 3.66 and 3 at 3.68 Å). In1 has 2 S at 2.44 and 2.48 Å (93° apart) and 2 Te at 2.82 Å [InS₂Te₂, with angles of 93, 102, 107 and 122°]. In2 has 2 S at 2.48 and 2.49 Å (120° apart) and 2 Te at 2.80 Å [InS₂Te₂ tetrahedron, angles 103 to 120°]. Te1 and Te2 have 2 In at 2.80 to 2.82 Å (102 to 103° apart) and 3 Ba at 3.66 to 3.79 Å. S1 has 2 In at 2.49 Å (117° apart) and 2 Ba at 3.18 Å. S2, S3 and S4 have 1 In at 2.44 to 2.48 Å and 4 Ba at 3.10 to 3.27 Å. The shortest Ba–In distance is 3.97 Å.", "Formation energy: −1.352 eV per atom, from bcc Ba (space group Im-3m), fcc In (space group Fm-3m, not its usual form), trigonal Te (space group P3_121) and orthorhombic S₈ (space group Fddd).", "Magnetism: no moments survive from a start with parallel spins.", "Band gap (PBE+D3): 1.26 eV, direct, at Γ. The valence bands are as high at the zone-boundary point k = (0, 1, 0), to within 0.01 eV. Spin–orbit coupling, which is left out, may narrow this gap. In our tests on 257 tellurides, pooled over methods from PBE and r²SCAN to hybrids and G₀W₀, it took 0.2 eV off the gap in the median, and up to 0.6. Here k is in the reciprocal axes of the conventional cell."]}, "run_times": {"this_calculation": ["PBE+D3 single point, 2 runs (20 atoms): 31 s (15 k-points, spin-polarised) and 37 s (80 k-points) on 4 vCPUs (Intel Xeon).", "PBE+D3 relaxation (20 atoms, 15 k-points, 6 steps): 28 s on 4 vCPUs (Intel Xeon).", "PBE+D3 single point with band energies (20 atoms, 36 k-points, bands at 38 k-points): 32 s on 16 vCPUs (Intel Xeon).", "PBE+D3 single point with band energies (20 atoms, 36 k-points, bands at 8 k-points): 47 s on 4 vCPUs (Intel Xeon).", "s-dftd3, D3 dispersion energies at several volumes (20 atoms): 1 s on 4 vCPUs (AMD EPYC).", "Together these used 18 vCPU-minutes."]}}